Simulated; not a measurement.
{"material": "amorphous SiO₂/largely crystalline HfO₂ with an oxide layer of 50% Ca and 50% La, at 3.6×10¹⁴ cations/cm²", "family": "thinner and thicker dipole layers between amorphous silica and largely crystalline hafnia", "design": {"dopant": "Ca", "codopant": "La", "share": 50, "cations": 4}, "added_cations_1e14_per_cm2": {"Ca": 1.81, "La": 1.81}, "method": "Learned potentials made this structure. NEP89 quenched the two films, and PET-MAD relaxed them, and then, with every mass set to 25 u, melted the middle of the stack at 5000 K, held it at 3200 K for 4.5 ps, cooled it to 1400 K in 9 ps and then to 100 K, and relaxed it. r²SCAN at 500 eV (PAW, Γ point, dipole correction) then relaxed it for up to 12 steps, towards 0.12 eV/Å. Atoms tagged 0 stayed where the potentials put them, and those tagged 2 moved as one body. The undoped stacks' and crystalline oxides' values were calculated beforehand in the DFT code, with the same PAW files. A threshold shift is the vacuum step of a blank, which is the same stack with a layer of HfO₂, less this stack's. The blank's layer has as many cations as this one. What HSE06 adds to the blank is taken from a blank with eight. No cell was tested for whether bonds still join the silica to the hafnia.", "check_against_measurements": "At this dose the method failed its check. With La, Al and Y, mean shifts from the blank were 0.165 V off, where predicting no shift gives 0.166, though the three came out in the measured order. From the stack with no layer, which wasn't the check's zero, they were 0.05 V off. The measured values were interpolated or scaled from other doses, and the other elements and quantities are unchecked at this one. No measured shift was compared for Ca. Measured with La alone, in other stacks: −55 mV for each 10¹⁴/cm² (Suarez-Segovia et al., IEEE Electron Device Letters), and −0.35 V from a cap of unknown dose (Sato et al., VLSI Symposium 2008).", "limits": "There is no silicon channel, gate metal or fixed charge, and the layer was put at the interface by hand. The potentials have no explicit long-range electrostatics. PET-MAD's energies favour large dipoles more than r²SCAN's do, so it probably exaggerates differences between layers. The slab's free faces can set its gap. The melt's height is fixed by an assumed volume for each oxide, which the added thickness mostly repeats.", "note": "This is one small glass. Its step scatters from glass to glass by 0.6 to 1.2 V, depending on the layer, so only the mean of many is a prediction. A state's shares are as the DFT code divides it among the atoms, and another division would give other shares.", "zero_of_the_shifts": "The blank only adds HfO₂ to HfO₂, which should shift nothing, yet its vacuum step lies 0.21 ± 0.05 V from that of the stack with no layer, for an unknown cause. So the zero of these shifts is unsure by about that much, and those from the blank were mostly more negative than the measured ones.", "threshold_shift_of_all_cells_V": {"mean": -0.35, "standard_error": 0.078, "cells": 127, "mean_from_the_stack_with_no_layer": -0.136}, "r2SCAN": {"vacuum_step_hafnia_less_silica_eV": -0.909, "slab_gap_eV": 4.541, "highest_filled_state_shares": {"Si": 0.0, "O": 0.95, "Hf": 0.04, "Ca": 0.0, "La": 0.0}, "lowest_empty_state_shares": {"Si": 0.0, "O": 0.41, "Hf": 0.58, "Ca": 0.0, "La": 0.01}, "threshold_shift_V": -1.255, "largest_force_left_eV_per_angstrom": 0.078, "dopants": {"Ca": {"effective_coordination_number": 4.74, "oxygen_bond_angstrom": 2.301, "share_of_its_oxygens_on_Si": 0.38, "share_of_its_oxygens_on_Hf": 0.62}, "La": {"effective_coordination_number": 5.24, "oxygen_bond_angstrom": 2.415, "share_of_its_oxygens_on_Si": 0.25, "share_of_its_oxygens_on_Hf": 0.83}}, "Si_O_Si_bridges": 45, "oxygens_on_one_Si": 6, "O_O_bonds": 0}, "structure_from_the_learned_potentials": {"cell_angstrom": [10.5, 10.5, 28.0], "elements": "Si Si O O Si O Si O O O O O Si O O O Si O O O O Si O O Si O O O O O Si O O O O O O Si O O Si O O O Si O O O O O O Si O Si O O O Si O Si Si O Si Si Si Si Si O Si O Si O O O O Hf O Hf O O Hf O O Hf Hf Hf O Hf Hf O Hf O O O O O O O O Hf Hf O O O Hf Hf O Hf O O O O O Hf O O Hf Hf O O O Hf O O O O O Hf O O O Hf Hf O O O O Hf Hf Hf O O O O O Ca Ca O O O O La La", "tags": "111011001010100101001111001110011000111011100111001000000111101000000110222122221111121121111222212122212212221121122211112111211122212211212121111111111", "positions_angstrom": [[10.248, 7.384, 13.144], [9.947, 4.553, 11.692], [9.245, 7.513, 10.274], [8.092, 8.083, 7.926], [0.225, 2.886, 9.245], [8.737, 8.085, 12.734], [3.524, 4.917, 7.951], [3.116, 3.634, 7.007], [2.089, 9.814, 10.832], [4.098, 6.416, 5.459], [3.981, 2.97, 11.461], [0.769, 2.7, 6.03], [1.52, 9.917, 12.415], [2.774, 8.664, 6.429], [2.64, 6.227, 7.592], [7.935, 1.459, 9.512], [5.498, 5.743, 6.091], [0.182, 4.199, 10.253], [1.29, 6.825, 5.503], [4.812, 10.078, 6.023], [4.461, 8.397, 10.215], [4.372, 4.421, 10.826], [10.424, 5.937, 12.404], [4.353, 0.25, 11.147], [6.309, 0.128, 6.217], [5.06, 5.32, 7.598], [6.585, 6.679, 10.97], [5.33, 8.06, 12.738], [3.424, 4.644, 9.527], [6.863, 2.955, 7.661], [2.055, 2.389, 6.986], [5.44, 1.927, 9.743], [2.585, 10.041, 13.57], [10.346, 6.828, 7.844], [1.585, 2.335, 8.544], [8.13, 5.674, 8.939], [0.433, 0.663, 12.785], [8.992, 0.978, 10.561], [5.964, 1.759, 12.598], [6.619, 6.899, 6.035], [9.78, 1.782, 13.028], [10.394, 1.649, 10.196], [4.221, 5.48, 12.009], [3.594, 10.123, 8.458], [2.75, 7.057, 6.198], [6.767, 9.074, 16.998], [5.965, 4.384, 10.283], [9.364, 9.933, 10.736], [6.418, 1.572, 5.458], [9.166, 7.465, 5.604], [8.543, 1.528, 12.002], [3.431, 10.082, 6.852], [10.021, 4.987, 6.093], [7.791, 7.989, 6.318], [2.642, 0.963, 6.488], [6.151, 4.342, 5.484], [6.517, 0.387, 7.802], [5.719, 8.081, 11.201], [0.752, 8.467, 12.532], [3.561, 9.786, 10.095], [4.996, 1.714, 11.312], [9.66, 3.036, 8.013], [7.263, 5.346, 10.305], [9.029, 7.041, 8.765], [10.364, 6.546, 6.234], [6.956, 3.012, 6.027], [6.589, 1.735, 8.688], [8.534, 3.008, 5.631], [9.867, 3.431, 6.438], [10.23, 3.338, 12.754], [8.528, 8.65, 11.182], [7.341, 9.453, 5.765], [6.052, 7.377, 22.536], [8.445, 9.126, 20.528], [3.245, 0.376, 22.483], [5.725, 3.838, 16.989], [5.724, 2.126, 20.725], [9.862, 0.372, 21.014], [6.052, 0.377, 22.536], [3.195, 9.127, 20.526], [0.064, 7.28, 16.801], [9.659, 2.358, 16.977], [9.584, 0.322, 18.798], [3.005, 2.175, 18.326], [0.416, 3.948, 17.402], [7.196, 9.126, 22.113], [10.245, 7.299, 14.744], [8.288, 2.092, 18.392], [4.61, 7.376, 21.009], [4.082, 7.364, 18.745], [3.032, 9.278, 18.376], [7.093, 3.796, 18.521], [4.468, 2.107, 16.9], [5.724, 5.626, 20.724], [3.194, 2.127, 20.527], [0.803, 0.373, 22.539], [3.194, 5.629, 20.527], [4.406, 3.882, 18.804], [8.493, 3.877, 22.488], [8.179, 5.596, 18.403], [1.948, 5.623, 22.114], [6.052, 3.877, 22.538], [0.473, 9.125, 20.726], [4.253, 9.3, 16.782], [7.197, 5.625, 22.114], [1.948, 2.124, 22.114], [1.522, 8.577, 17.272], [7.197, 2.125, 22.114], [0.802, 3.874, 22.542], [3.243, 3.876, 22.482], [1.858, 3.867, 18.837], [7.082, 0.419, 18.629], [8.444, 2.127, 20.53], [5.628, 7.295, 17.163], [9.52, 5.466, 16.871], [3.244, 7.376, 22.485], [9.86, 7.374, 21.014], [4.611, 3.877, 21.01], [4.394, 0.382, 18.865], [5.808, 7.486, 15.161], [7.043, 7.328, 18.707], [3.108, 5.478, 18.388], [0.472, 5.624, 20.727], [6.062, 3.713, 14.862], [1.518, 5.803, 17.178], [9.638, 7.372, 18.749], [0.472, 2.124, 20.729], [5.688, 0.393, 17.162], [8.949, 1.607, 14.42], [6.99, 9.106, 10.955], [0.804, 7.374, 22.539], [1.949, 9.123, 22.113], [9.86, 3.874, 21.015], [9.6, 3.916, 18.962], [8.494, 7.376, 22.489], [8.494, 0.375, 22.487], [6.83, 5.647, 16.844], [8.245, 9.124, 18.424], [4.612, 0.378, 21.011], [6.89, 1.929, 14.401], [5.723, 9.127, 20.723], [6.994, 2.039, 16.623], [8.444, 5.628, 20.529], [9.321, 9.004, 16.645], [8.326, 4.729, 11.406], [4.398, 9.296, 14.373], [7.701, 8.842, 14.95], [4.348, 5.508, 16.792], [6.139, 0.197, 14.994], [1.719, 2.511, 16.72], [1.907, 0.463, 18.381], [0.422, 0.47, 16.633], [5.673, 5.8, 13.654]]}, "structure_after_r2SCAN": {"cell_angstrom": [10.5, 10.5, 28.0], "elements": "Si Si O O Si O Si O O O O O Si O O O Si O O O O Si O O Si O O O O O Si O O O O O O Si O O Si O O O Si O O O O O O Si O Si O O O Si O Si Si O Si Si Si Si Si O Si O Si O O O O Hf O Hf O O Hf O O Hf Hf Hf O Hf Hf O Hf O O O O O O O O Hf Hf O O O Hf Hf O Hf O O O O O Hf O O Hf Hf O O O Hf O O O O O Hf O O O Hf Hf O O O O Hf Hf Hf O O O O O Ca Ca O O O O La La", "tags": "111011001010100101001111001110011000111011100111001000000111101000000110222122221111121121111222212122212212221121122211112111211122212211212121111111111", "positions_angstrom": [[10.514, 7.393, 12.974], [10.084, 4.564, 11.598], [9.31, 7.558, 10.237], [8.092, 8.083, 7.926], [0.242, 2.907, 9.22], [8.988, 8.088, 12.681], [3.524, 4.917, 7.951], [3.116, 3.634, 7.007], [2.324, 9.826, 10.796], [4.098, 6.416, 5.459], [3.986, 2.89, 11.426], [0.769, 2.7, 6.03], [1.776, 9.901, 12.353], [2.774, 8.664, 6.429], [2.64, 6.227, 7.592], [7.818, 1.52, 9.682], [5.498, 5.743, 6.091], [0.295, 4.247, 10.154], [1.29, 6.825, 5.503], [4.812, 10.078, 6.023], [4.648, 8.357, 10.051], [4.405, 4.358, 10.821], [10.596, 5.947, 12.247], [4.597, 0.165, 11.123], [6.309, 0.128, 6.217], [5.06, 5.32, 7.598], [6.672, 6.62, 10.989], [5.114, 7.957, 12.622], [3.461, 4.611, 9.518], [6.863, 2.955, 7.661], [2.055, 2.389, 6.986], [5.321, 1.934, 9.597], [2.718, 10.034, 13.623], [10.346, 6.828, 7.844], [1.585, 2.335, 8.544], [8.13, 5.674, 8.939], [0.743, 0.703, 12.544], [8.964, 1.038, 10.627], [6.16, 1.832, 12.382], [6.619, 6.899, 6.035], [10.147, 1.787, 12.964], [10.332, 1.724, 10.204], [4.248, 5.406, 11.99], [3.594, 10.123, 8.458], [2.75, 7.057, 6.198], [7.394, 9.242, 16.72], [6.018, 4.315, 10.298], [9.327, 9.996, 10.741], [6.418, 1.572, 5.458], [9.166, 7.465, 5.604], [8.7, 1.578, 12.143], [3.431, 10.082, 6.852], [10.021, 4.987, 6.093], [7.791, 7.989, 6.318], [2.642, 0.963, 6.488], [6.151, 4.342, 5.484], [6.517, 0.387, 7.802], [5.759, 7.979, 11.186], [0.975, 8.482, 12.329], [3.758, 9.744, 10.046], [5.073, 1.71, 11.212], [9.66, 3.036, 8.013], [7.314, 5.279, 10.326], [9.029, 7.041, 8.765], [10.364, 6.546, 6.234], [6.956, 3.012, 6.027], [6.589, 1.735, 8.688], [8.534, 3.008, 5.631], [9.867, 3.431, 6.438], [10.464, 3.361, 12.654], [8.595, 8.648, 11.183], [7.341, 9.453, 5.765], [6.736, 7.513, 22.181], [9.128, 9.262, 20.173], [3.928, 0.512, 22.128], [6.402, 3.927, 16.684], [6.407, 2.263, 20.37], [10.545, 0.509, 20.659], [6.735, 0.513, 22.181], [3.879, 9.264, 20.171], [0.696, 7.421, 16.528], [10.332, 2.506, 16.628], [10.255, 0.466, 18.459], [3.641, 2.315, 17.966], [1.074, 4.088, 17.045], [7.88, 9.262, 21.758], [10.679, 7.337, 14.545], [8.973, 2.221, 18.045], [5.294, 7.513, 20.654], [4.748, 7.484, 18.376], [3.664, 9.422, 18.037], [7.771, 3.907, 18.208], [5.096, 2.236, 16.559], [6.407, 5.762, 20.369], [3.878, 2.264, 20.172], [1.486, 0.509, 22.184], [3.878, 5.766, 20.172], [5.083, 4.053, 18.42], [9.176, 4.013, 22.133], [8.825, 5.711, 18.075], [2.632, 5.76, 21.759], [6.736, 4.014, 22.182], [1.156, 9.261, 20.371], [4.872, 9.47, 16.457], [7.881, 5.762, 21.759], [2.631, 2.26, 21.759], [2.176, 8.722, 16.916], [7.88, 2.262, 21.759], [1.486, 4.011, 22.187], [3.927, 4.012, 22.127], [2.527, 4.016, 18.478], [7.745, 0.576, 18.313], [9.128, 2.264, 20.174], [6.302, 7.469, 16.855], [10.156, 5.591, 16.563], [3.928, 7.513, 22.13], [10.544, 7.51, 20.659], [5.295, 4.013, 20.655], [5.046, 0.521, 18.532], [6.425, 7.694, 14.868], [7.734, 7.474, 18.367], [3.768, 5.617, 18.011], [1.156, 5.76, 20.372], [6.605, 3.808, 14.542], [2.171, 5.958, 16.829], [10.319, 7.515, 18.427], [1.155, 2.261, 20.374], [6.32, 0.545, 16.864], [9.468, 1.478, 14.385], [7.034, 9.036, 11.108], [1.488, 7.51, 22.184], [2.633, 9.259, 21.758], [10.544, 4.01, 20.66], [10.28, 4.045, 18.614], [9.177, 7.513, 22.134], [9.177, 0.511, 22.132], [7.416, 5.764, 16.563], [8.912, 9.296, 18.102], [5.295, 0.514, 20.656], [7.374, 2.022, 14.024], [6.406, 9.263, 20.368], [7.612, 2.179, 16.297], [9.128, 5.764, 20.174], [9.972, 9.171, 16.337], [8.456, 4.659, 11.35], [4.804, 9.541, 14.118], [8.285, 9.066, 14.708], [4.934, 5.632, 16.317], [6.647, 0.334, 14.688], [2.392, 2.666, 16.349], [2.566, 0.607, 18.007], [1.077, 0.583, 16.229], [5.496, 5.843, 13.82]]}, "run_times": ["melt and quench of 2 cells with the learned potential PET-MAD, 64 runs (153 atoms): 2,078 to 5,791 s each on 4 vCPUs (AMD EPYC, Intel Xeon).", "r²SCAN relaxation, 127 runs (153 atoms): 92 to 796 s each on 16 vCPUs (AMD EPYC, Intel Xeon).", "HSE06 single point, 4 runs (153 atoms): 467 to 1,190 s each on 16 vCPUs (AMD EPYC, Intel Xeon)."]}